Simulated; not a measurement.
{"formula": "SrCaAu2Ge2", "space_group": "P-3m1", "property": "orbital make-up of the electronic states", "method": {"name": "r²SCAN, with Löwdin's projections of the states", "program": "our DFT code", "known_error": "In our tests on 61 crystals, our DFT code and VASP agreed within 0.05 eV on a centre and 1 point on a share nine times in ten, but another choice of orbitals often changes a share by 10 to 60% of itself, and typically moves a centre by 0.1 eV, or by 0.3 for an early metal's d and 0.7 for a metal's p."}, "notes": ["Our DFT code projects the states on free atoms' orbitals, made orthogonal by Löwdin's method, and our own script averages over energy, so counts and shares are approximate.", "A shell's centre is the mean energy of the middle 80% of its filled states, over all its element's atoms, and its marks are the means around their 10% and 90% points. Its count includes its share of the bonds, so a formally empty shell has one too.", "Energies are from the Fermi level, and states are counted down to −12 eV, or −17 for Ge 4s and Ge 4p. A shell may have gaps between its marks, so its centre is a mean and needn't be a level. Weight in a distant band can pull a mark far out, and the centre too.", "Densities of states are of both spins, and are converged to about 5%, except beside narrow peaks and in dips. Those at the Fermi level are averaged over about 0.1 eV, so beside a steep edge they take in its tail.", "The rest of the states lies in shells that aren't named, such as most elements' outer s, or in no orbital, as between the atoms. Most metals' empty p shells aren't projected on, so their neighbours' counts and shares take in part of that weight.", "The empty d shells of Sr and Ca are projected on for the shares, and not for the counts.", "The d shells of Sr and Ca are wide enough to take in part of the neighbours' states, so their weight at the Fermi level can be too high.", "These states are calculated without spin–orbit coupling, which would split Au 5d.", "The remaining notes are on the crystal's structure and ground state.", "r²SCAN can give a metal moments that are too large, or that the real one lacks, and can choose the wrong order."], "structure": {"cell": {"a": 4.419, "c": 8.432}, "sites": [["Sr", "1a", 0, 0, 0], ["Ca", "1b", 0, 0, 0.5], ["Au", "2d", "1/3", "2/3", 0.2685], ["Ge", "2d", "1/3", "2/3", 0.737]], "relaxed_in": "r²SCAN", "starting_structure": "a calculated one from the Alexandria database"}, "values": {"filled_shells": {"Au 5d": {"electrons_per_atom": 9.7, "centre_eV": -4.82, "lower_mark_eV": -5.7, "upper_mark_eV": -3.7}, "Ge 4s": {"electrons_per_atom": 1.7, "centre_eV": -8.35, "lower_mark_eV": -9.7, "upper_mark_eV": -2.8}, "Ge 4p": {"electrons_per_atom": 3.6, "centre_eV": -2.27, "lower_mark_eV": -5.6, "upper_mark_eV": -0.3}}, "states_at_the_fermi_level_per_eV_per_atom": 0.33, "mean_states_per_eV_per_atom_in_ranges_from_the_fermi_level": {"−1.5 to 0 eV": 0.56, "−0.3 to 0 eV": 0.58, "0 to 0.3 eV": 0.34, "0 to 1.5 eV": 0.28}, "shares_at_the_fermi_level_percent": {"Ge 4p": 58, "Sr 4d": 11, "Au 5d": 10, "Ca 3d": 9, "Ge 4s": 2, "the rest": 10}, "states_at_the_fermi_level_per_eV_per_atom_of_its_element": {"Sr 4d": 0.21, "Ca 3d": 0.19, "Au 5d": 0.1, "Ge 4s": 0.019, "Ge 4p": 0.58}}, "ground_state": {"method": "r²SCAN", "program": "our DFT code", "energy_above_hull_meV_per_atom": 41, "magnetic_order": "ferromagnetic", "kind_of_order_is_decided_in_this_method": false}, "notes_on_the_results": {"notes": ["Within 1.5 eV of the Fermi level the density of states, per eV and atom and averaged over about 0.1 eV, is highest (0.76) at −0.30 eV. It stays above half of that from −1.73 to −0.03 eV, which reaches beyond those 1.5 eV. Within 1.5 eV of the Fermi level it is lowest (0.091) at +1.05 eV.", "The remaining notes are on the crystal's structure and ground state.", "Another structure of this formula, one from our own calculations in space group P-6m2, lies 38 meV per atom below the crystal."]}, "run_times": {"this_property": ["Our DFT code, r²SCAN single point with density of states, 2 runs (6 atoms, 405 k-points, 2,312-point k-mesh for the density of states, spin-polarised): 33 to 36 s each on 16 vCPUs (AMD EPYC).", "Of these, the runs added for the analysis of the shells (methods run: r²SCAN) used 8.8 vCPU-minutes.", "Of these, the runs added for the analysis of the Fermi level (methods run: r²SCAN) used 9.6 vCPU-minutes.", "A calculation may also rest on runs that weren't added for it."]}}